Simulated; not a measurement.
{"formula": "Ba2Sr6Ir", "space_group": "Fm-3m", "property": "magnetic moments under pressure", "method": {"name": "r²SCAN, from cells of slightly less and more volume with the shape and atoms relaxed, at 0 K", "program": "dft", "known_error": "In our tests of r²SCAN on three strongly magnetic metals, the net moment's fall with pressure was within 12% of the measured one in two of them, but three times too small in YFe₂, and in 29 crystals whose d ln m/d ln V was 1 or more, another meta-GGA found no magnetic order in half, and typically differed by a factor of two in the rest."}, "notes": ["The values leave out spin–orbit coupling."], "caution": "Some of these results are doubtful; see the notes after them.", "structure": {"cell": {"a": 12.344}, "sites": [["Ba", "8c", 0.25, 0.25, 0.25], ["Sr", "24e", 0.2378, 0, 0], ["Ir", "4a", 0, 0, 0]], "relaxed_in": "r²SCAN", "starting_structure": "a calculated one from the Alexandria database"}, "values": {"log_moment_slope_with_log_volume": -1.01, "hydrostatic_bulk_modulus_GPa": 11.5}, "ground_state": {"method": "r²SCAN", "program": "dft", "energy_above_hull_meV_per_atom": 14, "magnetic_order": "ferromagnetic", "kind_of_order_is_decided_in_this_method": false}, "notes_on_the_results": {"notes": ["With 2% less and more volume (steps of 0.02 in ln V), and the shape and atoms relaxed, in the same magnetic order, the pressure changes by +0.24 and −0.22 GPa, which is a bulk modulus of 11.5 GPa.", "The integral of the spin density's size, which is 0.10 μB per atom, changes by +2.28% when squeezed and by −1.77% when stretched, so d ln m/d ln V is −1.01. The net moment changes by +0.032 and −0.028 μB per formula unit.", "Its elastic constants didn't settle whether the structure is mechanically stable, and these results are for it with its symmetry kept.", "The remaining notes are on the crystal's structure and ground state.", "The magnetic order is undecided, since the lowest states are too close to rank with confidence. DFT often gives a metal weak moments that the real one lacks, so this one's may not be real."]}, "run_times": {"this_property": ["r²SCAN relaxation in a fixed cell, 3 runs (9 atoms, 6×6×6 k-mesh, spin-polarised): from 35 s (2 steps) to 43 s (3 steps) on 16 vCPUs (AMD EPYC), summing to 1.9 min."]}}